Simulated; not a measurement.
{"material": "A free film of tetragonal (P4₂/nmc) ZrO2 with (101) faces, 5 layers of cations thick, at its crystal's own lattice, with 6 × (H2O taken up) on each face of the cell", "series": ["A free film of tetragonal (P4₂/nmc) ZrO2 with (101) faces, 5 layers of cations thick, at its crystal's own lattice, with both faces ended alike. What changes is the ending.", "A free film of a compound in the phase tetragonal (P4₂/nmc) with (101) faces, 5 layers of cations thick, at its crystal's own lattice, with 6 × (H2O taken up) on each face of the cell. What changes is the compound.", "A free film of ZrO2 with faces that come from the fluorite cube's {111}, 5 layers of cations thick, at its crystal's own lattice, with 6 × (H2O taken up) on each face of the cell. What changes is the phase and its face.", "A free film of tetragonal (P4₂/nmc) ZrO2 with (101) faces, 5 layers of cations thick, at its crystal's own lattice, with n × (H2O taken up) on each face of the cell. What changes is the number n."], "method": "Plane-wave PAW DFT in VASP 6.6.1, with static nuclei and a 600 eV cutoff, on a neutral periodic film of Zr20O52H24 with 14 Å of vacuum and a dipole correction. It was cut from the crystal's r²SCAN+rVV10 structure (indexed on a cell of 3.595, 3.595 and 5.204 Å at 90.0°, 90.0° and 90.0°), with a face of 7.189 × 7.275 Å at 60.4°. Energies are on a 1×2 k-mesh that is shifted off Γ. Levels are on a 2×2 one with Γ, which can miss a band's edge, and so are HSE06's energies, as differences from r²SCAN+rVV10's. One-shot HSE06 is HSE06's energy and levels on r²SCAN+rVV10's orbitals, without self-consistency. There is no vibrational energy, substrate or electrode. The learned potential PET-MAD, with an electrostatic term of ours, relaxed 824 arrangements of a face on 1 cut of the crystal, with the inside held, and then 48 whole films. It also relaxed 1 start made from the forms that like films take at another thickness or strain, in a smaller cell or in a like compound. With steps from PET-MAD, r²SCAN+rVV10 relaxed 6 structures, and this is the lowest that keeps the phase. The others ended +0.06, +0.12, +0.14, +0.24 and +0.34 eV from it. No larger cell was searched, and no other phase unless this film or a like one fell into it. Every atom was free, with no symmetry. The other functionals' values are single points on that structure and on its crystal's. By our own marks, a film keeps its phase if at most a twentieth of its middle layers' bonds break, as few are new, and as vectors they lie within 0.3 Å of the crystal's on average, and keep 40% of the differences between their lengths. A bond that moves by over 1.2 Å counts as broken.", "known_errors": ["r²SCAN+rVV10's adsorption energies of water, with no vibrations, against 10 heats measured on oxides' powders: 39% off on average (our mark is 25%), and 10 are too large in size; the changes between them are 59% off (mark 50%), and 26 of 33 go the right way. This missed our marks.", "r²SCAN+rVV10's adsorption energies of water and ammonia, with no vibrations, against 6 from thermal desorption off single faces of TiO2 and MgO: 24% off on average (our mark is 25%), and 5 are too large in size; the changes between them are 40% off (mark 50%), and 6 of 6 go the right way. This met our marks.", "r²SCAN+rVV10's surface energies with water, against 7 measured on powders: 62% off on average (our mark is 25%), and 0 are too large in size; the changes between them are 92% off (mark 50%), and 13 of 17 go the right way. This missed our marks.", "The crystals' ionisation energies in HSE06, one-shot or self-consistent, against 9 from photoemission on oxides and GaN: 7% off on average (our mark is 10%), and 3 are too large in size; the changes between them are 71% off (mark 50%), and 24 of 27 go the right way. This missed our marks.", "A search with twice the effort, from another seed, found a lower form, by over 0.02 J/m², in 3 of 34 films with an ending or moved ions that keep their phase. The largest gain was 0.09 J/m², or 8% of their mean surface energy.", "The records give the forms so found, but a film with no such start may have missed as much.", "With hydrogen on the faces, the levels depend on which of several nearly tied arrangements is lowest. In 33 of our first 94 watered films with several forms, those within 0.1 eV of each other differed by over 0.5 eV in the vacuum's step, and by up to 1.9 eV, or 30% of an ionisation energy.", "In PBEsol, Quantum ESPRESSO's energies for each area differ from VASP's by 1.1% on average, in 82 of our bare films.", "On average over the 319 of our bare ZrO2 films that had both, one-shot HSE06 differs from self-consistent HSE06 by 0.2% in the energy for each area, +0.05 eV (+0.6%) in the ionisation energy and +0.12 eV (+2.4%) in the gap."], "doubts": ["Some of these results are doubtful; see the notes after them."], "thickness_at_the_crystal's_density_nm": 1.48, "r²SCAN+rVV10_phase": "Of the 64 bonds that its middle has as cut, it has broken 0, and it has made 0 new. As vectors they lie 0.04 Å from the crystal's, and have 106% of the differences between their lengths. The coordination there is 6.5. So it keeps its phase.", "energies": {"about": "The film's energy over that of its crystal and the gases, for the area of its two faces, so it's their mean. The cell takes up 12 H2O, as free molecules at 0 K.", "surface_energy_J_per_m2": {"r²SCAN+rVV10": -0.865, "r²SCAN": -0.818, "PBEsol": -0.905, "LDA": -1.442, "one-shot HSE06": -0.585}, "the_compound's_usual_phase": "monoclinic (P2₁/c)", "the_film's_energy_over_that_phase's_crystal_and_the_gases_meV_per_cation": {"r²SCAN+rVV10": -184.7, "r²SCAN": -152.4, "PBEsol": -178.2, "LDA": -354.5, "one-shot HSE06": -69.5}, "its_own_crystal's_part_of_that_meV_per_cation": {"r²SCAN+rVV10": 60.9, "r²SCAN": 79.8, "PBEsol": 78.7, "LDA": 54.7, "one-shot HSE06": 96.6}, "coverage": "13.20 × (H2O taken up) per nm²", "energy_of_the_change_from_the_bare_film_eV": {"for": "each (H2O taken up)", "r²SCAN+rVV10": -1.1, "r²SCAN": -0.973, "PBEsol": -0.992, "LDA": -1.349, "one-shot HSE06": -0.825, "methods_agree_on_the_sign": "yes"}}, "r²SCAN+rVV10_stress": {"about": "The film's stress beyond its crystal's, as the mean of its two faces. It's positive where a face would shrink, and x is along the cell's first axis.", "surface_stress_N_per_m": {"xx": -0.73, "yy": 1.21, "xy": 0.22}}, "levels_eV": {"the_top's_vacuum_over_the_bottom's": {"r²SCAN+rVV10": -0.02, "r²SCAN": -0.02, "PBEsol": -0.01, "LDA": -0.01}, "about_the_edges": "Against the vacuum beside each face. The film's own edges are its last filled and first empty levels, wherever in the film they lie. The crystal's edges are those of the bulk, placed by the mean potential at the middle layers' cations, so they leave out surface states and confinement.", "the_film's_own_edges": {"r²SCAN+rVV10": {"top": {"ionisation_energy": 5.84, "electron_affinity": 1.07}, "bottom": {"ionisation_energy": 5.85, "electron_affinity": 1.08}, "gap": 4.77}, "one-shot HSE06": {"top": {"ionisation_energy": 6.57, "electron_affinity": 0.74}, "bottom": {"ionisation_energy": 6.59, "electron_affinity": 0.75}, "gap": 5.84}}, "the_crystal's_edges": {"r²SCAN+rVV10": {"top": {"ionisation_energy": 5.79, "electron_affinity": 1.2}, "bottom": {"ionisation_energy": 5.8, "electron_affinity": 1.21}, "gap": 4.59}, "one-shot HSE06": {"top": {"ionisation_energy": 6.5, "electron_affinity": 0.71}, "bottom": {"ionisation_energy": 6.52, "electron_affinity": 0.73}, "gap": 5.79}}, "change_in_the_crystal's_ionisation_energy_from_the_bare_film_as_the_faces'_mean": {"r²SCAN+rVV10": -1.78, "one-shot HSE06": -1.79, "methods_agree_on_the_sign": "yes"}}, "r²SCAN+rVV10_structure": {"about": "Coordinations are Hoppe's effective ones, with their weighted bond lengths. An anion's charge is Bader's, with its hydrogens'. A face's anions are those down to 1.2 Å under its outer layer of cations.", "space_group_within_0.05_A": "P-1", "its_cut_leaves_two_like_faces": true, "the_crystal": {"coordination": 6.7, "bond_A": 2.156, "bader_charge_e": 2.69, "anions": ["8 O on 4 cations at 2.23 Å, -1.34 e"]}, "layers_of_cations_from_the_top": {"coordination": [6.0, 6.5, 6.5, 6.5, 6.0], "bond_A": [2.131, 2.151, 2.152, 2.151, 2.131], "bader_charge_e": [2.69, 2.69, 2.69, 2.69, 2.69]}, "spacings_between_them_A": [2.987, 2.973, 2.972, 2.989], "their_changes_from_the_crystal's_percent": [1.0, 0.5, 0.5, 1.0], "each_face's_anions_and_any_foreign_ones_inside": {"top": ["2 O on 3 cations at 2.09 Å, -1.29 e", "4 O on 4 cations at 2.25 Å, -1.33 e", "2 OH on 1 cation at 2.13 Å, -0.69 e", "2 OH on 3 cations at 2.36 Å, -0.72 e", "2 OH2 on 0 cations, -0.00 e", "2 OH2 on 1 cation at 2.52 Å, -0.02 e"], "bottom": ["2 O on 3 cations at 2.09 Å, -1.29 e", "4 O on 4 cations at 2.25 Å, -1.33 e", "2 OH on 1 cation at 2.13 Å, -0.69 e", "2 OH on 3 cations at 2.36 Å, -0.72 e", "2 OH2 on 0 cations, -0.00 e", "2 OH2 on 1 cation at 2.52 Å, -0.02 e"]}, "cell_A": [[7.189, 0.0, 0.0], [3.595, 6.325, 0.0], [0.0, 0.0, 34.9]], "fractional_positions": {"H": "0.3820 0.6943 0.7992; 0.9960 0.6911 0.7878; 0.2477 0.8601 0.7680; 0.7919 0.8551 0.7677; 0.8082 0.4756 0.7513; 0.2883 0.4782 0.7504; 0.2786 0.1512 0.7408; 0.7743 0.1615 0.7401; 0.0569 0.1724 0.7376; 0.5539 0.1771 0.7374; 0.4249 0.6488 0.7274; 0.9271 0.6522 0.7271; 0.9960 0.0013 0.2728; 0.4985 0.0048 0.2725; 0.3693 0.4767 0.2625; 0.8663 0.4813 0.2622; 0.1488 0.4927 0.2598; 0.6445 0.5025 0.2591; 0.6349 0.1755 0.2495; 0.1149 0.1781 0.2485; 0.1317 0.7985 0.2321; 0.6752 0.7935 0.2319; 0.9278 0.9624 0.2119; 0.5403 0.9598 0.2008", "O": "0.2766 0.7240 0.7796; 0.8628 0.7092 0.7777; 0.2130 0.0602 0.7381; 0.7113 0.0684 0.7372; 0.8221 0.3696 0.7331; 0.3182 0.3660 0.7324; 0.4272 0.6516 0.6997; 0.9271 0.6527 0.6991; 0.9577 0.0817 0.6803; 0.4568 0.0811 0.6800; 0.5900 0.3187 0.6536; 0.0888 0.3184 0.6533; 0.6389 0.7228 0.6453; 0.1418 0.7239 0.6452; 0.7685 0.9638 0.6109; 0.2687 0.9641 0.6106; 0.3037 0.3911 0.6013; 0.8032 0.3919 0.6009; 0.9384 0.6233 0.5685; 0.4379 0.6231 0.5684; 0.9755 0.0491 0.5594; 0.4761 0.0491 0.5594; 0.1084 0.2833 0.5256; 0.6083 0.2833 0.5256; 0.6444 0.7109 0.5168; 0.1443 0.7111 0.5167; 0.7788 0.9426 0.4832; 0.2787 0.9429 0.4832; 0.3148 0.3705 0.4743; 0.8147 0.3705 0.4743; 0.4470 0.6048 0.4405; 0.9475 0.6047 0.4405; 0.4852 0.0306 0.4315; 0.9847 0.0305 0.4315; 0.1199 0.2619 0.3991; 0.6193 0.2627 0.3986; 0.6544 0.6897 0.3893; 0.1547 0.6900 0.3891; 0.7813 0.9298 0.3547; 0.2839 0.9311 0.3546; 0.8345 0.3352 0.3466; 0.3331 0.3350 0.3463; 0.4665 0.5726 0.3199; 0.9655 0.5721 0.3196; 0.9960 0.0009 0.3007; 0.4959 0.0021 0.3002; 0.6049 0.2877 0.2675; 0.1011 0.2841 0.2667; 0.2120 0.5855 0.2627; 0.7102 0.5934 0.2618; 0.0611 0.9443 0.2220; 0.6462 0.9298 0.2203", "Zr": "0.7827 0.4325 0.6731; 0.2818 0.4317 0.6725; 0.7732 0.9493 0.6688; 0.2736 0.9477 0.6686; 0.6231 0.7531 0.5860; 0.1232 0.7536 0.5859; 0.6187 0.2610 0.5843; 0.1184 0.2614 0.5843; 0.4628 0.0746 0.5006; 0.9628 0.0745 0.5005; 0.9602 0.5793 0.4994; 0.4602 0.5793 0.4994; 0.8047 0.3924 0.4156; 0.3043 0.3928 0.4156; 0.7999 0.9002 0.4141; 0.2999 0.9008 0.4140; 0.6497 0.7060 0.3314; 0.1501 0.7044 0.3311; 0.6414 0.2219 0.3274; 0.1405 0.2212 0.3268"}}, "notes_on_the_results": {"doubts": ["Some of its molecules are on no cation, and can turn at little cost, so its levels and the vacuum's step are those of just one of many nearly tied arrangements."]}, "run_times": ["a crystal's r²SCAN+rVV10 relaxation in VASP, with steps from PET-MAD, 2 runs (12 atoms): 274 to 305 s each on 16 vCPUs (AMD EPYC).", "a search of the faces with the learned potential PET-MAD, 5 runs (60 to 96 atoms): 182 to 1,460 s each on 16 vCPUs (AMD EPYC, Intel Xeon).", "a film's r²SCAN+rVV10 relaxation in VASP, with steps from PET-MAD, 2 runs (60 atoms): 1,283 to 1,482 s each on 16 vCPUs (AMD EPYC).", "a film's r²SCAN+rVV10 relaxation in VASP, with steps from PET-MAD, 7 runs (96 atoms): 770 to 2,649 s each on 32 vCPUs (AMD EPYC, Intel Xeon).", "relaxations with the learned potential PET-MAD, 4 runs (60 to 96 atoms): 44 to 81 s each on 8 vCPUs (AMD EPYC, Intel Xeon).", "a film's single points in VASP, in r²SCAN+rVV10, r²SCAN, PBEsol and the LDA, with Bader's charges by critic2 (96 atoms): 1,305 s on 32 vCPUs (AMD EPYC).", "a film's one-shot HSE06 single point in VASP, after one in r²SCAN+rVV10 (96 atoms): 1,808 s on 32 vCPUs (AMD EPYC).", "a crystal's single points in VASP, in r²SCAN+rVV10, r²SCAN, PBEsol and the LDA, with Bader's charges by critic2 (12 atoms): 263 s on 8 vCPUs (AMD EPYC).", "a crystal's one-shot HSE06 single point in VASP, after one in r²SCAN+rVV10, 3 runs (12 atoms): 183 to 312 s each on 8 vCPUs (AMD EPYC).", "a crystal's single points in VASP, in r²SCAN+rVV10, r²SCAN, PBEsol and the LDA, with Bader's charges by critic2, 2 runs (12 atoms): 155 to 179 s each on 16 vCPUs (AMD EPYC).", "a film's single points in VASP, in r²SCAN+rVV10, r²SCAN, PBEsol and the LDA, with Bader's charges by critic2 (60 atoms): 1,473 s on 16 vCPUs (AMD EPYC).", "a film's one-shot HSE06 single point in VASP, after one in r²SCAN+rVV10 (60 atoms): 1,284 s on 16 vCPUs (AMD EPYC).", "a molecule's r²SCAN+rVV10 relaxation in VASP, and its single points in the other functionals (3 atoms): 457 s on 16 vCPUs (AMD EPYC)."]}